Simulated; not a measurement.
{"subject": "Diffusion of one Mo adatom on Ti(0001)", "series": ["Adatoms on Ti(0001), in which the adatom changes", "Mo adatoms on metals' close-packed faces, in which the substrate's metal changes"], "substrate": "The cell has Ti₆₄ and one adatom, in 11.60 × 11.60 Å at 60°, and is 22.2 Å high. It was cut from the hcp crystal (a = 2.901 Å in PBEsol, and r²SCAN+rVV10's c/a of 1.580), with close-packed rows along x, and its lowest 32 atoms are held. In PBEsol the slab's moments of over 0.3 μB are all parallel. The clean slab was relaxed in each semilocal method, also from one random shake, which found nothing lower by over 0.02 eV. No other reconstruction was tried, whatever the real face does.", "method": {"PBEsol": "Plane-wave PAW in the DFT code, with a cutoff of 420 eV (the middle of a smooth one), 3 × 3 k-points centred on Γ, Gaussian smearing of 0.15 eV extrapolated to zero, and a dipole correction. Spin is collinear, with a free moment. Each site and saddle is converged to 0.03 eV/Å on DFT's own forces, and each saddle's DFT curvature along its path is negative or nearly zero, unless a doubt says otherwise. Forces had an SCF tolerance of 1e-6 eV an atom, which is looser than the default. Each energy had the default, and the program's search for lower electronic states. In a magnetic slab that search keeps the order of the slab's moments.", "r²SCAN+rVV10": "Converged in the same way at its own lattice constant (+0.9%), with a cutoff of 450 eV. PBEsol's points didn't give its barriers, so it had a search of its own, from those paths.", "RPBE": "Converged in the same way at its own lattice constant (+2.3%), with a cutoff of 420 eV. Its points began at PBEsol's, and it had no search of its own for other sites or paths.", "search": "The learned potential PET-MAD-S v1.6.0, corrected to this case's 56 PBEsol points, proposed the structures. From 6 unlike places it found 1 site and traced 1 path between sites, and 1 exchange with one surface atom, of which DFT followed the lowest if it came within about 0.6 eV of the hops. Every energy here is DFT's, but which sites a saddle joins, and the stability of each point in other directions, rest on that corrected potential.", "left_out": "The energies have no zero-point or thermal part, and no spin–orbit coupling. The cell is neutral, and the surface has no defects but those named."}, "known_errors": ["Against 87 measured barriers on flat faces, mostly of metals, r²SCAN+rVV10's median error is 26% (0.08 eV), more often too high than too low, which misses our mark of 20%. Between cases that share an adatom or a substrate and differ by over 0.1 eV, it has the right order in 169 of 186 pairs, with a mean error of 47% of the mean difference. The measurements have errors too, and those of different laboratories sometimes differ severalfold. On the 67 that all three have, the median errors are 25% in r²SCAN+rVV10, 26% in PBEsol and 19% in RPBE.", "Against 26 measured adsorption energies of metal atoms, nearly all on metals, r²SCAN+rVV10's median error is 26% (0.53 eV; always guessing the measured median gives 15%), and it binds too strongly in 21. That misses our mark of 10%.", "A harder search from other starts, begun on another potential, was made for 24 random cases of this sort. It changed none of 31 barriers by over 0.03 eV, and 2 more had a value in only one of the searches. Rearranged structures are only met by chance, and it met one over 0.1 eV below the usual search's lowest in 1 of those cases. In one its lowest site was 1.6 eV (20%) higher.", "In 15 random cases on flat metals, two more layers with a finer k-mesh and more vacuum changed barriers by a mean of 0.01 eV (2% of their mean size) and at most 0.03 eV, and adsorption energies by a mean of 0.04 eV (1% or less of their mean size) and at most 0.14 eV. In 1 case the larger cell gave no barrier. In one more the two cells' lowest sites were unlike structures, 2.8 eV apart.", "In 11 random cases on flat metals, a wider cell changed barriers by a mean of 0.01 eV (3% of their mean size) and at most 0.07 eV, and adsorption energies by a mean of 0.04 eV (1% of their mean size) and at most 0.11 eV. In one more the two cells' lowest sites were unlike structures, 1.1 eV apart."], "meanings": "An adsorption energy is from the clean slab and the free atom, and is negative where the atom binds. A barrier for hopping is the highest saddle on the lowest route that was found from the adatom's lowest site to a copy of it, less that site's energy. A structure counts as rearranged, and not as a site, if an atom of the slab has left its place, or if the adatom lies over 2 Å below where it would touch the slab from above (by covalent radii). In an exchange the adatom takes a surface atom's place, and that atom becomes the adatom. Its barrier also counts from the lowest site.", "doubts": ["Some of these results are doubtful; see the notes after them."], "energies_eV": {"barrier for hopping, in the easiest direction": {"PBEsol": 0.229, "r²SCAN+rVV10": 0.05, "RPBE": 0.152}, "barrier for exchange with a surface atom": {"PBEsol": 0.584, "RPBE": 0.975}, "adsorption energy": {"PBEsol": -5.595, "r²SCAN+rVV10": -4.05, "RPBE": -4.192}, "energy after an exchange, from the adatom's lowest site": {"PBEsol": -1.036}}, "agreement_between_methods": ["The barrier for hopping spans 0.179 eV among these 3 methods, or 125% of their mean size.", "The adsorption energy spans 1.545 eV among these 3 methods, or 33% of their mean size.", "Of the easiest hop and exchange, the easiest hop is lower in PBEsol and RPBE.", "They agree on the sign of each energy that more than one of them gives."], "rates_per_second": {"about": "At 25, 100, 250 and 400 °C, for crossing one copy of that saddle from the site that its barrier counts from, by transition-state theory with no tunnelling or recrossing. Every method takes PBEsol's prefactors, which treat the adatom alone, on a held slab, as a quantum harmonic oscillator. The prefactors haven't been checked against measurements, and an error of 0.1 eV in a barrier changes a rate 49-fold at 25 °C and 5.6-fold at 400 °C.", "hopping, in the easiest direction": {"prefactor": "1.7e12, 1.7e12, 1.7e12, 1.7e12 (from vibrations of 2.1, 2.1 and 5.8 THz at the site, and 2.5 and 6.0 THz across the saddle)", "note": "The barrier is under 3 kT from 25 °C in r²SCAN+rVV10, and from 400 °C in RPBE. The motion is then no longer by separate hops, and the rate is only a scale.", "PBEsol": "2.4e8, 1.4e9, 1.1e10, 3.4e10", "r²SCAN+rVV10": "2.5e11, 3.7e11, 5.8e11, 7.4e11", "RPBE": "4.7e9, 1.5e10, 6.0e10, 1.3e11", "fastest_over_slowest": "1.1e3, 2.6e2, 53, 22"}, "exchange with a surface atom": {"prefactor": "1.7e12, 1.7e12, 1.7e12, 1.7e12 (assumed to be that for hopping in the easiest direction, so these rates may be tenfold off or more)", "PBEsol": "2.3e2, 2.3e4, 4.1e6, 7.4e7", "RPBE": "5.8e-5, 1.2e-1, 7.1e2, 8.8e4", "fastest_over_slowest": "4.1e6, 1.9e5, 5.8e3, 8.5e2"}}, "routes_in_PBEsol": {"barrier for hopping, in the easiest direction": "Routes of this height span the whole plane. On the corrected potential one of them has 1 move, of 2.9 Å, and advances by (-1.4, -2.5) Å.", "barrier for exchange with a surface atom": "On the corrected potential the Ti atom that is pushed out ends 2.2 Å from where the adatom was."}, "sites_and_saddles_in_PBEsol": {"lowest site": {"place": "an fcc hollow (above no atom of the second layer)", "nearest_neighbours_A": "3 Ti at 2.36", "height_over_the_clean_slab's_outermost_atom_A": 1.51, "most_displaced_atom_of_the_slab": "Ti, by 0.21 Å", "adatom's_Hirshfeld_moment_muB_along_the_top_layer's": 0.0, "change_in_the_work_function_eV": -0.15, "atoms_around_the_adatom_A": "Mo 0.00 0.00 0.00; Ti 1.44 0.83 -1.67; Ti 0.00 -1.67 -1.67; Ti -1.45 0.83 -1.67; Ti 2.76 -1.60 -1.38; Ti 0.00 3.19 -1.38; Ti -2.76 -1.59 -1.38; Ti 0.00 1.72 -3.78; Ti 1.48 -0.86 -3.78; Ti -1.49 -0.86 -3.78"}, "saddle of the hop": {"energy_over_the_lowest_site_eV": 0.229, "place": "0.8 Å from the site atop an atom", "nearest_neighbours_A": "1 Ti at 2.20, 2 Ti at 2.60", "height_over_the_clean_slab's_outermost_atom_A": 1.54, "most_displaced_atom_of_the_slab": "Ti, by 0.48 Å", "adatom's_Hirshfeld_moment_muB_along_the_top_layer's": 0.01, "change_in_the_work_function_eV": -0.15, "adatom's_rough_share_of_the_motion_along_the_path": 0.76, "atoms_around_the_adatom_A": "Mo 0.00 0.00 0.00; Ti 0.77 -0.45 -2.01; Ti -0.77 1.99 -1.49; Ti -2.11 -0.33 -1.49; Ti 2.04 1.94 -1.34; Ti -0.66 -2.74 -1.34; Ti 3.61 -0.37 -1.47; Ti 2.12 -2.94 -1.47; Ti -0.89 0.51 -3.87"}, "saddle of the exchange": {"energy_over_the_lowest_site_eV": 0.584, "nearest_neighbours_A": "1 Ti at 2.23, 1 Ti at 2.27, 1 Ti at 2.42", "height_over_the_clean_slab's_outermost_atom_A": 0.64, "most_displaced_atom_of_the_slab": "Ti, by 0.83 Å", "adatom's_Hirshfeld_moment_muB_along_the_top_layer's": 0.01, "change_in_the_work_function_eV": -0.07, "adatom's_rough_share_of_the_motion_along_the_path": 0.45, "atoms_around_the_adatom_A": "Mo 0.00 0.00 0.00; Ti 0.87 -1.99 -0.52; Ti -1.36 1.50 -1.02; Ti 2.23 0.77 -0.56; Ti -2.17 -1.52 -0.49; Ti -0.84 -0.82 -2.70; Ti 0.64 1.74 -2.76; Ti 0.62 3.34 -0.53; Ti 2.02 -0.84 -2.71; Ti 3.68 -1.70 -0.56; Ti -3.98 0.98 -0.61"}, "end of the exchange": {"energy_over_the_lowest_site_eV": -1.036, "nearest_neighbours_A": "1 Ti at 2.24, 1 Ti at 2.52", "height_over_the_clean_slab's_outermost_atom_A": -0.26, "most_displaced_atom_of_the_slab": "Ti, by 1.90 Å, with its neighbours 1 Mo at 2.24 Å", "place": "in the place of the atom that it pushed out", "adatom's_Hirshfeld_moment_muB_along_the_top_layer's": 0.02, "change_in_the_work_function_eV": -0.42, "atoms_around_the_adatom_A": "Mo 0.00 0.00 0.00; Ti -0.89 -0.51 1.99; Ti 1.35 0.78 -1.98; Ti -0.25 -1.82 -2.03; Ti -1.70 0.69 -2.04; Ti -1.62 2.20 0.36; Ti 1.10 -2.50 0.36; Ti 2.75 -0.08 0.40; Ti 1.31 2.42 0.40; Ti -2.98 -0.17 0.18; Ti -1.63 -2.50 0.18; Ti 2.58 -1.73 -1.81; Ti -0.21 3.11 -1.82; Ti -3.19 -1.84 -1.94"}}, "in_the_other_searches": {"r²SCAN+rVV10": {"lowest site": {"place": "0.6 Å from a bridge", "nearest_neighbours_A": "1 Ti at 2.26, 1 Ti at 2.62", "size_of_the_adatom's_moment_muB": 1.73}, "saddle of the easiest hop": {"place": "0.6 Å from the site atop an atom", "nearest_neighbours_A": "1 Ti at 2.22", "size_of_the_adatom's_moment_muB": 1.87}}}, "clean_surface": {"work_function_eV": {"PBEsol": 4.47, "r²SCAN+rVV10": 4.04, "RPBE": 4.0}, "top_layer's_d_band_centre_from_the_Fermi_level_eV": {"PBEsol": {"Ti": 1.05}}, "largest_Hirshfeld_moment_of_an_atom_muB": {"PBEsol": 0.77, "r²SCAN+rVV10": 1.68, "RPBE": 1.19}}, "free_atom": {"moment_muB": {"PBEsol": 6.0, "r²SCAN+rVV10": 6.0, "RPBE": 6.0}}, "notes_on_the_results": {"doubts": ["The separate search in r²SCAN+rVV10 gave a lower barrier for hopping in the easiest direction. Its saddle isn't quite PBEsol's, so the difference may be a missed path's, and not the functional's.", "For the lowest site, saddle of the hop, saddle of the exchange, end of the exchange and clean slab, the program warned in PBEsol that it couldn't confirm the electronic state as the lowest.", "The methods give the adatom unlike spins at its lowest site, with 0.0 μB in PBEsol, 1.7 μB in r²SCAN+rVV10 and 0.1 μB in RPBE."]}, "run_times": ["r²SCAN+rVV10 relaxation of a bulk metal in the DFT code (2 atoms): 12 s on 8 vCPUs (AMD EPYC).", "r²SCAN+rVV10 relaxation of a clean slab (64 atoms): 1,138 s on 16 vCPUs (AMD EPYC).", "PBEsol relaxation of a bulk metal in the DFT code (2 atoms): 9 s on 8 vCPUs (AMD EPYC).", "PBEsol relaxation of a clean slab, 2 runs (64 atoms): 132 to 874 s each on 16 vCPUs (AMD EPYC).", "search for sites and paths on the learned potential PET-MAD-S v1.6.0 (65 atoms): 141 s on 8 vCPUs (Intel Xeon).", "PBEsol single points that steer the search in the DFT code, 7 runs (65 atoms): 195 to 579 s each on 16 vCPUs (AMD EPYC).", "search for sites and paths on the learned potential PET-MAD-S v1.6.0, corrected to the DFT points so far, 17 runs (65 atoms): 91 to 797 s each on 8 vCPUs (AMD EPYC, Intel Xeon).", "PBEsol points that settle a minimum, and its search for lower states, in the DFT code, 2 runs (65 atoms): 1,661 to 1,729 s each on 16 vCPUs (AMD EPYC).", "PBEsol points that settle a saddle, and its search for lower states, in the DFT code, 7 runs (65 atoms): 1,525 to 2,878 s each on 16 vCPUs (AMD EPYC).", "PBEsol single point of a clean slab, with the search for lower states, in the DFT code (64 atoms): 888 s on 16 vCPUs (AMD EPYC).", "PBEsol states of a free atom in the DFT code (1 atoms): 10 s on 8 vCPUs (AMD EPYC).", "PBEsol single points for the adatom's vibrations in the DFT code, 2 runs (65 atoms): 441 to 551 s each on 16 vCPUs (AMD EPYC).", "r²SCAN+rVV10 single point of a clean slab, with the search for lower states, in the DFT code (64 atoms): 332 s on 16 vCPUs (AMD EPYC).", "r²SCAN+rVV10 states of a free atom in the DFT code (1 atoms): 25 s on 8 vCPUs (AMD EPYC).", "r²SCAN+rVV10 points that settle a minimum, and its search for lower states, in the DFT code, 2 runs (65 atoms): 720 to 1,725 s each on 16 vCPUs (AMD EPYC).", "r²SCAN+rVV10 points that settle a saddle, and its search for lower states, in the DFT code, 3 runs (65 atoms): 1,182 to 2,065 s each on 16 vCPUs (AMD EPYC).", "r²SCAN+rVV10 single points that steer the search in the DFT code (65 atoms): 1,770 s on 16 vCPUs (AMD EPYC).", "RPBE relaxation of a bulk metal in the DFT code (2 atoms): 9 s on 8 vCPUs (AMD EPYC).", "RPBE relaxation of a clean slab, 2 runs (64 atoms): 93 to 278 s each on 16 vCPUs (AMD EPYC).", "RPBE single point of a clean slab, with the search for lower states, in the DFT code (64 atoms): 273 s on 16 vCPUs (AMD EPYC).", "RPBE states of a free atom in the DFT code (1 atoms): 9 s on 8 vCPUs (AMD EPYC).", "RPBE points that settle a minimum, and its search for lower states, in the DFT code (65 atoms): 829 s on 16 vCPUs (AMD EPYC).", "RPBE points that settle a saddle, and its search for lower states, in the DFT code, 2 runs (65 atoms): 968 to 1,480 s each on 16 vCPUs (AMD EPYC).", "r²SCAN+rVV10 points that settle a saddle, and its search for lower states, in the DFT code, 2 runs (65 atoms): 57 to 89 s each on one H100.", "r²SCAN+rVV10 single points that steer the search in the DFT code (65 atoms): 62 s on one H100.", "r²SCAN+rVV10 points that settle a minimum, and its search for lower states, in the DFT code (65 atoms): 50 s on one H100.", "RPBE points that settle a saddle, and its search for lower states, in the DFT code (65 atoms): 70 s on one H100.", "PBEsol points that settle a minimum, and its search for lower states, in the DFT code (65 atoms): 106 s on one H100.", "RPBE points that settle a minimum, and its search for lower states, in the DFT code (65 atoms): 76 s on one H100."]}